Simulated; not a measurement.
{"reaction": "ReO3Cl → ReO3 + Cl", "what": "Loss of Cl from chlorotrioxorhenium as a radical, in the gas", "about": "Each species is calculated as one uncharged molecule in vacuum, in its lowest form found, whatever its form in a real solid, liquid or vapour. Molecules are chosen to fill series, and some have never been made.", "series": ["Loss of X from ReO3X as a radical, in the gas"], "method": {"program": "The DFT code, in Gaussian basis sets, with all electrons and scalar relativity (X2C).", "structures": "Shapes, conformers and spins were searched with the learned potential OrbMol-v2. The lowest few of each spin were then relaxed in PBE0-D3(BJ), which also gave the harmonic vibrations. That used x2c-TZVPPall on C and H, and the energies' basis on other atoms.", "energies": "Single points on those structures, each with a search for lower electronic states, in x2c-TZVPPall (quadruple zeta from K on) with added diffuse functions, and with no counterpoise correction. Open shells are unrestricted, and so is a singlet where that lowers it. Each species has the spin that is lowest in ωB97M-V, which is the main method. ωB97M(2) is a double hybrid. Its second-order term can fail badly for a partly filled d shell, above all in the first row.", "CCSD(T)": "On restricted Hartree–Fock orbitals, in x2c-TZVPPall, plus MP2's change on going to x2c-QZVPPall with added diffuse functions. Hf to Hg instead have cc-pwCVTZ-PP and cc-pwCVQZ-PP, with core potentials. The valence is correlated, with any shells just under it, and the rest is frozen. It isn't extrapolated to a complete basis.", "thermal_terms": "An ideal gas at 1 bar, of rigid rotors with PBE0-D3(BJ)'s unscaled harmonic vibrations. The entropy of modes under about 100 cm⁻¹ is damped by Grimme's formula. Only one conformer counts, so entropies and free energies of floppy molecules are rough. All the methods share these terms, and the spin–orbit shift.", "charges_and_bond_orders": "Intrinsic charges and spin populations come from the DFT code's own form of intrinsic atomic orbitals, and bond orders are Wiberg–Mayer indices in similar orbitals.", "spin_orbit_coupling": "Its shift is that of self-consistent two-component PBE0, in a triple-zeta basis with spin–orbit core potentials on heavy atoms. A light degenerate radical has its first-order lowering instead, and a free F, Cl or Br atom has its hydride's shift plus that lowering (an atom's from the DFT code's built-in PBE atom)."}, "check_against_measurements": "On 30 measured transition metals' bond enthalpies (nearly all to F, Cl or methyl, and none of them to Zr or Hf), ωB97M-V is off by a mean of 18 kJ/mol (4.8%), and passes the marks that were set beforehand. Its changes between like molecules are 23% off, and 47 of the 49 clear ones have the right sign. The other methods' mean errors are PBE0-D3(BJ) 3.7%, r²SCAN-D4 6.2%, ωB97M(2) 5.3%, CCSD(T) 3.8% on 25. CCSD(T)'s leaves out 1 case with a free Cu atom or opposed spins, withheld by a rule made after this check showed that such values can be far off.", "check_of_the_search": "Of 139 random reactions that were searched again, with 2.5 times the effort and other random starts, 0 of 263 species and 2 of 32 saddles came out over 4 kJ/mol lower. The largest fall in a barrier was 41 kJ/mol (13%). The reaction enthalpies moved by a mean of 0.1 kJ/mol (0.04%). That leaves out 1 whose repeat hadn't ended.", "products_less_reactants": {"enthalpy_at_298_K_kJ_per_mol": {"ωB97M-V": 393.7, "PBE0-D3(BJ)": 407.2, "r²SCAN-D4": 422.7, "ωB97M(2)": 409.0, "CCSD(T)": 397.8}, "agreement": "The 5 values agree on its sign. They span 29 kJ/mol, or 7% of ωB97M-V's.", "its_parts_kJ_per_mol": {"ωB97M-V electronic energy": 402.2, "spin–orbit shift": -5.5, "PBE0-D3(BJ) zero-point energy": -6.2, "heating to 298 K": 3.2}, "PBE0-D3(BJ)_entropy_at_298_K_J_per_mol_K": 142, "ωB97M-V_Gibbs_energy_at_1_bar_kJ_per_mol": {"298 K": 351, "500 K": 322, "700 K": 294}, "D3(BJ)_dispersion's_part_of_PBE0's_value_kJ_per_mol": 6.0}, "the_broken_bond_in_PBE0-D3(BJ)": {"ligand": "Cl", "distances_Å": {"Re–Cl": 2.223}, "bond_order": 0.82, "relaxed_force_constant_N_per_m": 323, "ligand's_intrinsic_charge_e": -0.29, "ligand's_Bader_charge_e": -0.43, "electronic_energy_to_part_the_unrelaxed_fragments_kJ_per_mol": 429, "their_relaxation_afterwards_kJ_per_mol": {"the rest": -14, "the ligand": 0}}, "ceilings_on_the_rate": {"method": "A rough ceiling, as no path was searched: the equilibrium constant, times the rate at which the two products would rejoin if every collision of hard spheres 5 Å across did so, and at most kT/h. A barrier to rejoining, a change of spin or the need to line up makes the real rate lower, perhaps by powers of ten. It's the forward rate alone, in the high-pressure limit, so a small molecule at a reactor's pressure can be far slower, and a surface far faster. The rates aren't checked against measurements, and an error of 10 kJ/mol changes one 8-fold at 300 °C. The methods share their entropies, whose error can be tenfold too, and isn't in the spread.", "200 °C": {"log10_of_the_rate_per_s": {"ωB97M-V": -26.2, "PBE0-D3(BJ)": -27.7, "r²SCAN-D4": -29.4, "ωB97M(2)": -27.9, "CCSD(T)": -26.6}, "spread_across_methods_in_powers_of_ten": 3.2, "in_ωB97M-V": {"set_by": "the products' parting", "ΔH_kJ_per_mol": 394, "log10_of_the_prefactor_of_exp(−ΔH/RT)_per_s": 17.3}}, "300 °C": {"log10_of_the_rate_per_s": {"ωB97M-V": -18.6, "PBE0-D3(BJ)": -19.9, "r²SCAN-D4": -21.3, "ωB97M(2)": -20.0, "CCSD(T)": -19.0}, "spread_across_methods_in_powers_of_ten": 2.6, "in_ωB97M-V": {"set_by": "the products' parting", "ΔH_kJ_per_mol": 394, "log10_of_the_prefactor_of_exp(−ΔH/RT)_per_s": 17.3}}, "400 °C": {"log10_of_the_rate_per_s": {"ωB97M-V": -13.3, "PBE0-D3(BJ)": -14.4, "r²SCAN-D4": -15.6, "ωB97M(2)": -14.5, "CCSD(T)": -13.7}, "spread_across_methods_in_powers_of_ten": 2.3, "in_ωB97M-V": {"set_by": "the products' parting", "ΔH_kJ_per_mol": 394, "log10_of_the_prefactor_of_exp(−ΔH/RT)_per_s": 17.2}}}, "species": [{"species": "ReO3Cl", "name": "chlorotrioxorhenium", "formula": "ClO3Re", "spin": "singlet", "starts_relaxed": {"by the learned potential": 16, "by DFT, until clearly higher": 3}, "in_PBE0-D3(BJ)": {"bonds_to_the_centre": [{"ligand": "O", "count": 3, "distances_Å": {"Re–O": 1.685}, "bond_order": 1.62, "relaxed_force_constant_N_per_m": 938, "ligand's_intrinsic_charge_e": -0.55}, {"ligand": "Cl", "count": 1, "distances_Å": {"Re–Cl": 2.223}, "bond_order": 0.82, "relaxed_force_constant_N_per_m": 323, "ligand's_intrinsic_charge_e": -0.29}], "angles_degrees": {"Cl–Re–O": [110], "O–Re–O": [109]}, "centre's_charge_e": {"intrinsic": 1.95, "Bader": 2.8}, "dipole_moment_D": 1.81, "highest_filled_level_eV": -10.1, "orbital_gap_eV": 6.74, "zero_point_energy_kJ_per_mol": 29.9, "entropy_at_298_K_J_per_mol_K": 321, "strongest_harmonic_infrared_bands_[cm⁻¹,km/mol]": [[197, 3], [308, 4], [444, 54], [1031, 321], [1081, 37]], "atoms_Å": "Re 0.000 0.000 0.000; O 0.108 1.169 1.209; O -0.381 -1.487 0.694; O -1.208 0.434 -1.091; Cl 1.945 -0.151 -1.065"}}, {"species": "ReO3", "name": "rhenium trioxide", "formula": "O3Re", "spin": "doublet", "⟨S²⟩_in_ωB97M-V": 0.754, "starts_relaxed": {"by the learned potential": 16, "by DFT, until clearly higher": 5}, "in_PBE0-D3(BJ)": {"bonds_to_the_centre": [{"ligand": "O", "count": 3, "distances_Å": {"Re–O": 1.691}, "bond_order": 1.67, "relaxed_force_constant_N_per_m": 907, "ligand's_intrinsic_charge_e": -0.6}], "angles_degrees": {"O–Re–O": [115]}, "centre's_charge_e": {"intrinsic": 1.79, "Bader": 2.48}, "centre's_intrinsic_spin_population": 0.97, "dipole_moment_D": 1.92, "highest_filled_level_eV": -8.9, "orbital_gap_eV": 3.92, "zero_point_energy_kJ_per_mol": 23.7, "entropy_at_298_K_J_per_mol_K": 299, "strongest_harmonic_infrared_bands_[cm⁻¹,km/mol]": [[189, 18], [332, 2], [1021, 354], [1072, 7]], "atoms_Å": "Re 0.000 0.000 0.000; O 0.429 0.712 -1.473; O 1.288 -0.631 0.896; O -1.385 -0.969 -0.046"}}, {"species": "Cl", "name": "chlorine atom", "formula": "Cl", "smiles": "[Cl]", "spin": "doublet", "⟨S²⟩_in_ωB97M-V": 0.752}], "run_times": ["search over shapes, conformers and spins, with the learned potential OrbMol-v2, 2 runs (4 to 5 atoms): 17 to 19 s each on 4 vCPUs (AMD EPYC, Intel Xeon).", "PBE0-D3(BJ) relaxations and vibrations, in the DFT code, 3 runs (1 to 5 atoms): 5 to 507 s each on 4 vCPUs (AMD EPYC, Intel Xeon).", "single points in four functionals, with PBE0's charges and bond orders, in the DFT code, 3 runs (1 to 5 atoms): 7 to 91 s each on 4 vCPUs (AMD EPYC, Intel Xeon).", "PBE0 single points without and with spin–orbit coupling, in the DFT code, 3 runs (2 to 5 atoms): 3 to 12 s each on 4 vCPUs (AMD EPYC).", "CCSD(T) in a triple-zeta basis, and MP2 in a quadruple-zeta one, in the DFT code, 2 runs (4 to 5 atoms): 44 to 109 s each on 8 vCPUs (AMD EPYC).", "CCSD(T) in a triple-zeta basis, and MP2 in a quadruple-zeta one, in the DFT code (1 atoms): 4 s on 4 vCPUs (AMD EPYC).", "PBE0-D3(BJ) single points of the two unrelaxed fragments, in the DFT code (4 atoms): 9 s on 4 vCPUs (AMD EPYC)."]}